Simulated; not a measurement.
{"formula": "Mg2Ge", "space_group": "Fm-3m", "property": "core-level shift in X-ray photoemission", "of": {"line": "Ge 3d", "reference": "germanium, in space group 227"}, "method": {"name": "r²SCAN without spin–orbit coupling, with a core electron taken out of one atom in a supercell of 24 atoms, and the valence electrons relaxed (ΔSCF). Our own script subtracts the reference crystal's result", "program": "VASP 6.6.1, with our DFT code and pydefect 0.10.1 for a charged supercell's images", "known_error": "In our tests on 31 lines of mostly covalent crystals with a gap and no oxygen or halogen, it missed the measured shifts by 0.3 eV on average, usually too high, and by about 0.9 in diamond, AlN and ZnS, while in ionic oxides most shifts were about 1 eV too high."}, "notes": ["The hole leaves the supercell charged. The screening part includes a correction of +0.20 eV for its periodic images, with the electrons' permittivity of 13.0 that our DFT code gives in r²SCAN.", "Counted from the valence band's top, as the known error's measurements of such crystals are too, a shift tells as much of that top as of the atom's charge. Counted from the Fermi level, as most spectra are, the line would lie higher by up to that top's real distance from the conduction band. The top is r²SCAN's, whose error differs between kinds of state, so a small shift between two crystals with unlike tops may be the functional's.", "The reference is counted from its valence band's top, so the shift is higher than it would be from its Fermi level, by up to its gap. The reference's hole is corrected for its periodic images, and that is subtracted with it.", "A positive shift is a higher binding energy than the reference's. The initial-state part is from the level's depth in the ground state, and the screening part is positive where the hole is screened less well than in the reference. Satellites, vibrations and surfaces are left out.", "The level's depth is from the crystal's own cell, and the screening part from two runs of the supercell with the same settings, with the hole and without. There the hole's atom is a species of its own, and the others may have softer PAW files.", "The reference was calculated at its measured structure."], "caution": "The crystal's structure or ground state is in some doubt; see the notes after the results.", "values": {"binding_energy_from_the_valence_band_top_eV": 28.35, "binding_energy_shift_eV": -1.01, "initial_state_part_eV": -1.19, "screening_part_eV": 0.19, "counted_from": "the valence band's top", "reference_counted_from": "the valence band's top"}, "structure": {"cell": {"a": 6.367}, "sites": [["Mg", "8c", 0.25, 0.25, 0.25], ["Ge", "4a", 0, 0, 0]], "relaxed_in": "r²SCAN", "starting_structure": "a measured one from the Crystallography Open Database"}, "ground_state": {"method": "r²SCAN", "program": "our DFT code", "energy_above_hull_meV_per_atom": 0, "magnetic_order": "none"}, "notes_on_the_results": {"notes": ["The remaining notes are on the crystal's structure and ground state.", "In r²SCAN, a gap as narrow as this crystal's is often half the real one, or less."]}, "run_times": {"this_property": ["Our DFT code, r²SCAN DFPT permittivity and Born charges with their ground state, 2 runs: 6 s (2 atoms, 9×9×9 k-mesh, 9×9×9 k-mesh for the density and further k-points of its own for the field's response) and 67 s (3 atoms, 8×8×8 k-mesh, 12×12×12 k-mesh for the density and further k-points of its own for the field's response) on 4 vCPUs.", "pydefect, image-charge correction, 2 runs: 1 to 3 s each on 4 vCPUs.", "Its runs, timed or not, include those on its reference."]}}